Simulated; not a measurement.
{"series": "AlN with n B on cation sites, in a cell of 48 formula units, as a film at 0% strain", "what_changes": "the number n", "about": "These values are gathered from the members' own records, and the series may have further members that aren't given here. A pair of members is compared in the methods that have both. The methods disagree on it if two put it in opposite orders, each by more than any stated margin, and it's otherwise too close to tell if one is within that margin. Signs are counted likewise. A percentage is null where the mean size is within the margin. Agreement between methods doesn't show that they're right.", "quantities": [{"quantity": "the wurtzite phase's gap, in eV", "methods_and_checks": ["DFT, from structures that the learned potential PET-MAD proposed. Each semilocal functional has its own relaxations, and any other method is a single point on those of r²SCAN+rVV10. A film is a bulk cell, strained from its own composition's stress-free wurtzite phase. The gap counts a defect's level. The nearest checks against measurements follow. The HSE06 gap, against AlScN, AlBN, AlYN and ZnMgO films: 12% off on 13 values (mark 10%); the changes are 39% off; 7 of 8 go the right way. This missed our marks."], "members": [{"member": "n = 0 (Al48N48)", "r²SCAN+rVV10": 4.89, "r²SCAN": 4.9, "PBEsol": 4.11, "LDA": 4.42, "HSE06": 5.63, "G₀W₀@r²SCAN": 6.42}, {"member": "n = 2 (Al46B2N48)", "r²SCAN+rVV10": 4.92, "r²SCAN": 4.93, "PBEsol": 4.14, "LDA": 4.44, "HSE06": 5.66}, {"member": "n = 4 (Al44B4N48)", "r²SCAN+rVV10": 4.94, "r²SCAN": 4.95, "PBEsol": 4.16, "LDA": 4.45, "HSE06": 5.69}, {"member": "n = 8 (Al40B8N48)", "r²SCAN+rVV10": 4.99, "r²SCAN": 5.0, "PBEsol": 4.23, "LDA": 4.48, "HSE06": 5.76}], "agreement": {"margin": 0.03, "all methods": {"on_each_member's_sign": {"agree": 4, "disagree": 0}, "on_each_pair's_order": {"agree": 2, "disagree": 0, "too_close_to_tell": 4}}, "r²SCAN against r²SCAN+rVV10": {"on_each_member's_sign": {"agree": 4, "disagree": 0}, "on_each_pair's_order": {"agree": 4, "disagree": 0, "too_close_to_tell": 2}, "mean_difference": 0.01, "mean_absolute_difference_as_percent_of_the_mean_size": 0.2, "mean_absolute_difference_in_changes_between_members_as_percent_of_their_mean_size": 0.0}, "PBEsol against r²SCAN+rVV10": {"on_each_member's_sign": {"agree": 4, "disagree": 0}, "on_each_pair's_order": {"agree": 4, "disagree": 0, "too_close_to_tell": 2}, "mean_difference": -0.775, "mean_absolute_difference_as_percent_of_the_mean_size": 15.7, "mean_absolute_difference_in_changes_between_members_as_percent_of_their_mean_size": 18.8}, "LDA against r²SCAN+rVV10": {"on_each_member's_sign": {"agree": 4, "disagree": 0}, "on_each_pair's_order": {"agree": 2, "disagree": 0, "too_close_to_tell": 4}, "mean_difference": -0.487, "mean_absolute_difference_as_percent_of_the_mean_size": 9.9, "mean_absolute_difference_in_changes_between_members_as_percent_of_their_mean_size": 40.6}, "HSE06 against r²SCAN+rVV10": {"on_each_member's_sign": {"agree": 4, "disagree": 0}, "on_each_pair's_order": {"agree": 4, "disagree": 0, "too_close_to_tell": 2}, "mean_difference": 0.75, "mean_absolute_difference_as_percent_of_the_mean_size": 15.2, "mean_absolute_difference_in_changes_between_members_as_percent_of_their_mean_size": 31.2}}}, {"quantity": "the barrier to uniform reversal by the layered hexagonal structure, in meV per formula unit", "methods_and_checks": ["DFT, from structures that the learned potential PET-MAD proposed. Each semilocal functional has its own relaxations, and any other method is a single point on those of r²SCAN+rVV10. A film is a bulk cell, strained from its own composition's stress-free wurtzite phase. A barrier is its top over the starting state, so it leaves out the larger climb from any lower structure on the way. Barriers have no measured values. The nearest checks against measurements follow, for r²SCAN+rVV10. The steepest slope of a uniform reversal's energy against its polarisation, in stress-free cells, against alloy films' coercive fields: 4.0 times as large on 9 values (mark 50%). This missed our marks. In clamped AlScN it's 6 times. Films switch by nuclei and moving walls. That slope's relative changes, against those of coercive fields: the changes are 39% off; 12 of 14 go the right way. This met our marks."], "members": [{"member": "n = 0 (Al48N48)", "r²SCAN+rVV10": 434.9, "r²SCAN": 440.3, "PBEsol": 397.0, "LDA": 405.3, "HSE06": 431.1, "RPA@r²SCAN": 435.8}, {"member": "n = 2 (Al46B2N48)", "r²SCAN+rVV10": 426.3, "r²SCAN": 428.8, "PBEsol": 393.8, "LDA": 403.9, "HSE06": 422.1}, {"member": "n = 4 (Al44B4N48)", "r²SCAN+rVV10": 399.9, "r²SCAN": 400.1, "PBEsol": 373.6, "LDA": 385.6, "HSE06": 395.6}, {"member": "n = 8 (Al40B8N48)", "r²SCAN+rVV10": 364.4, "r²SCAN": 359.0, "PBEsol": 351.7, "LDA": 366.6, "HSE06": 360.9}], "agreement": {"margin": 2.0, "all methods": {"on_each_member's_sign": {"agree": 4, "disagree": 0}, "on_each_pair's_order": {"agree": 5, "disagree": 0, "too_close_to_tell": 1}}, "r²SCAN against r²SCAN+rVV10": {"on_each_member's_sign": {"agree": 4, "disagree": 0}, "on_each_pair's_order": {"agree": 6, "disagree": 0}, "mean_difference": 0.675, "mean_absolute_difference_as_percent_of_the_mean_size": 0.8, "mean_absolute_difference_in_changes_between_members_as_percent_of_their_mean_size": 14.6}, "PBEsol against r²SCAN+rVV10": {"on_each_member's_sign": {"agree": 4, "disagree": 0}, "on_each_pair's_order": {"agree": 6, "disagree": 0}, "mean_difference": -27.3, "mean_absolute_difference_as_percent_of_the_mean_size": 6.7, "mean_absolute_difference_in_changes_between_members_as_percent_of_their_mean_size": 34.4}, "LDA against r²SCAN+rVV10": {"on_each_member's_sign": {"agree": 4, "disagree": 0}, "on_each_pair's_order": {"agree": 5, "disagree": 0, "too_close_to_tell": 1}, "mean_difference": -16.0, "mean_absolute_difference_as_percent_of_the_mean_size": 4.2, "mean_absolute_difference_in_changes_between_members_as_percent_of_their_mean_size": 43.5}, "HSE06 against r²SCAN+rVV10": {"on_each_member's_sign": {"agree": 4, "disagree": 0}, "on_each_pair's_order": {"agree": 6, "disagree": 0}, "mean_difference": -3.95, "mean_absolute_difference_as_percent_of_the_mean_size": 1.0, "mean_absolute_difference_in_changes_between_members_as_percent_of_their_mean_size": 1.2}}}, {"quantity": "the barrier on the lowest free path found, in meV per formula unit", "methods_and_checks": ["DFT, from structures that the learned potential PET-MAD proposed. Each semilocal functional has its own relaxations, and any other method is a single point on those of r²SCAN+rVV10. A film is a bulk cell, strained from its own composition's stress-free wurtzite phase. A barrier is its top over the starting state, so it leaves out the larger climb from any lower structure on the way. On a free path the rows of atoms needn't reverse in step, so its barrier depends on the cell's size. The main method is r²SCAN+rVV10. The other methods have only the saddle that is highest in the main one. Barriers have no measured values. The nearest checks against measurements follow, for r²SCAN+rVV10. The steepest slope of a uniform reversal's energy against its polarisation, in stress-free cells, against alloy films' coercive fields: 4.0 times as large on 9 values (mark 50%). This missed our marks. In clamped AlScN it's 6 times. Films switch by nuclei and moving walls. That slope's relative changes, against those of coercive fields: the changes are 39% off; 12 of 14 go the right way. This met our marks."], "members": [{"member": "n = 0 (Al48N48)", "r²SCAN+rVV10": 95.9, "r²SCAN": 92.2, "PBEsol": 93.6, "LDA": 97.3, "HSE06": 93.0}, {"member": "n = 2 (Al46B2N48)", "r²SCAN+rVV10": 87.7, "r²SCAN": 84.1, "PBEsol": 85.3, "LDA": 88.7, "HSE06": 84.6}, {"member": "n = 4 (Al44B4N48)", "r²SCAN+rVV10": 85.6, "r²SCAN": 81.7, "PBEsol": 84.1, "LDA": 87.8, "HSE06": 82.4}, {"member": "n = 8 (Al40B8N48)", "r²SCAN+rVV10": 81.6, "r²SCAN": 77.9, "PBEsol": 79.5, "LDA": 83.3, "HSE06": 77.9}], "agreement": {"margin": 2.0, "all methods": {"on_each_member's_sign": {"agree": 4, "disagree": 0}, "on_each_pair's_order": {"agree": 5, "disagree": 0, "too_close_to_tell": 1}}, "r²SCAN against r²SCAN+rVV10": {"on_each_member's_sign": {"agree": 4, "disagree": 0}, "on_each_pair's_order": {"agree": 6, "disagree": 0}, "mean_difference": -3.72, "mean_absolute_difference_as_percent_of_the_mean_size": 4.2, "mean_absolute_difference_in_changes_between_members_as_percent_of_their_mean_size": 2.0}, "PBEsol against r²SCAN+rVV10": {"on_each_member's_sign": {"agree": 4, "disagree": 0}, "on_each_pair's_order": {"agree": 5, "disagree": 0, "too_close_to_tell": 1}, "mean_difference": -2.08, "mean_absolute_difference_as_percent_of_the_mean_size": 2.4, "mean_absolute_difference_in_changes_between_members_as_percent_of_their_mean_size": 6.4}, "LDA against r²SCAN+rVV10": {"on_each_member's_sign": {"agree": 4, "disagree": 0}, "on_each_pair's_order": {"agree": 5, "disagree": 0, "too_close_to_tell": 1}, "mean_difference": 1.57, "mean_absolute_difference_as_percent_of_the_mean_size": 1.8, "mean_absolute_difference_in_changes_between_members_as_percent_of_their_mean_size": 8.7}, "HSE06 against r²SCAN+rVV10": {"on_each_member's_sign": {"agree": 4, "disagree": 0}, "on_each_pair's_order": {"agree": 6, "disagree": 0}, "mean_difference": -3.22, "mean_absolute_difference_as_percent_of_the_mean_size": 3.7, "mean_absolute_difference_in_changes_between_members_as_percent_of_their_mean_size": 5.6}}}, {"quantity": "the polarisation that reverses by the layered hexagonal structure, in μC/cm²", "methods_and_checks": ["DFT, from structures that the learned potential PET-MAD proposed. Each semilocal functional has its own relaxations, and any other method is a single point on those of r²SCAN+rVV10. A film is a bulk cell, strained from its own composition's stress-free wurtzite phase. The nearest checks against measurements follow, for r²SCAN+rVV10. The polarisation, against the remanent one of AlScN, AlBN, AlYN, AlGdN, GaScN and ZnMgO films: 7% off on 15 values (mark 10%); the changes are 37% off; 6 of 6 go the right way. This met our marks."], "members": [{"member": "n = 0 (Al48N48)", "r²SCAN+rVV10": 134.9, "r²SCAN": 134.7, "PBEsol": 133.8, "LDA": 136.0}, {"member": "n = 2 (Al46B2N48)", "r²SCAN+rVV10": 137.1, "r²SCAN": 136.8, "PBEsol": 135.9, "LDA": 138.2}, {"member": "n = 4 (Al44B4N48)", "r²SCAN+rVV10": 138.9, "r²SCAN": 138.6, "PBEsol": 137.7, "LDA": 139.9}, {"member": "n = 8 (Al40B8N48)", "r²SCAN+rVV10": 143.3, "r²SCAN": 143.0, "PBEsol": 142.2, "LDA": 144.5}], "agreement": {"margin": 0.3, "all methods": {"on_each_member's_sign": {"agree": 4, "disagree": 0}, "on_each_pair's_order": {"agree": 6, "disagree": 0}}, "r²SCAN against r²SCAN+rVV10": {"on_each_member's_sign": {"agree": 4, "disagree": 0}, "on_each_pair's_order": {"agree": 6, "disagree": 0}, "mean_difference": -0.275, "mean_absolute_difference_as_percent_of_the_mean_size": 0.2, "mean_absolute_difference_in_changes_between_members_as_percent_of_their_mean_size": 1.1}, "PBEsol against r²SCAN+rVV10": {"on_each_member's_sign": {"agree": 4, "disagree": 0}, "on_each_pair's_order": {"agree": 6, "disagree": 0}, "mean_difference": -1.15, "mean_absolute_difference_as_percent_of_the_mean_size": 0.8, "mean_absolute_difference_in_changes_between_members_as_percent_of_their_mean_size": 1.5}, "LDA against r²SCAN+rVV10": {"on_each_member's_sign": {"agree": 4, "disagree": 0}, "on_each_pair's_order": {"agree": 6, "disagree": 0}, "mean_difference": 1.1, "mean_absolute_difference_as_percent_of_the_mean_size": 0.8, "mean_absolute_difference_in_changes_between_members_as_percent_of_their_mean_size": 2.2}}}]}